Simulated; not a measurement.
{"film": "amorphous In–Zn oxide (In:Zn = 5:1)", "defect": "an oxygen vacancy", "method": "Plane-wave PAW DFT in VASP 6.6.1, with the potentials In_d, Ga_d_GW, Zn, O and H, at 450 eV, in a periodic amorphous cell of about 72 metal atoms, made self-consistent at the one k-point (¼, ¼, ¼). Each run begins with a rough one in PBEsol, which in a charged cell gives a BRMIX warning, as it starts from neutral atoms. Every run is a single point at a structure that r²SCAN relaxed in our DFT code, in a cell that a learned potential had quenched. A defect's structure is a minimum from a search about one site. It needn't be the lowest there, nor its charge the stable one. The cell has one defect for about 100 O, and a uniform background cancels any charge. Its O are matched to the perfect film's by the least movement, which also names any vacant site, and a distance from the defect is from the nearest of that site and its H. r²SCAN and LAK are meta-GGAs, and HSE06 is a screened hybrid. A hyperfine coupling, as ESR or ENDOR sees it, is between the cell's one unpaired electron and a nucleus, with the atoms at rest, scalar relativity and no spin–orbit coupling. It has an isotropic (Fermi contact) part and a dipolar one, and its principal values include both. The core's polarisation is included for O, and left out for the metals. The nuclear g-factors are 5.586 for ¹H, −0.758 for ¹⁷O, 1.231 for ¹¹⁵In, 1.344 for ⁶⁹Ga and 0.350 for ⁶⁷Zn, from PySCF's table. An atom's spin is that within its own sphere, so the atoms' spins add up to less than one, and H's small sphere holds only about 37% of a neutral H atom's. The spread is the share of the atoms over which the spin lies, by the participation ratio of their spins' sizes. The pattern's standard deviation is that in field of all the ESR lines together, resolved splittings included, from the couplings of all the cell's In, Ga and H, taken as those isotopes, over all directions, at a g of 2 and in a much greater field. It isn't one line's width, and where one nucleus gives most of it, ESR may see separate lines. In, Ga and Zn count as bonded to O within 2.65, 2.35 and 2.5 Å, and to H within 2.45, 2.2 and 2.25, and H to O within 1.3.", "film's_making": "The film is modelled by 7 cubic, periodic and stoichiometric cells of 174 atoms, with no surface and no hydrogen of their own. A learned potential cooled each from a melt, at 30 K/ps from 1,900 to 700 K, at no pressure. Most compositions were cooled more slowly, but those like this one then tend to crystallise. 1 more of this film's cells was dropped for beginning to crystallise. r²SCAN relaxed the cells to zero pressure, though a cube keeps a shear stress of about 1 GPa, and aged them: it put a vacancy (neutral, and +2) or a proton at each O, or a hydride beside each metal atom, relaxed, undid that and relaxed again, and kept any form that was over 0.04 eV lower with no O–O or metal–metal bond. A wider search can still find lower ones. A sputtered or ALD film isn't made so, and its structure may differ.", "known_errors": "Such a form is almost never the stable one, and many sites have none. Of about 2,100, 99% lay over the mean of the two neighbouring charges in HSE06, and a neutral H atom by 1.7 to 3.2 eV. In eight small radicals in r²SCAN, each element's largest principal values were on average within 3% of those of PySCF with all electrons. In another, whose spin lies in a p orbital of O, r²SCAN's isotropic part there was 50% too large, and HSE06's 4%. At a Zn with spin in its d shell, the core's term that is left out can exceed the isotropic coupling. In six defects' cells in r²SCAN, four k-points moved the largest isotropic coupling by at most 3%, though in three the gap closed, so a larger cell, which wasn't tried, might not hold the electron so. LAK's and HSE06's values are at r²SCAN's structure, and would differ at their own. No second code has repeated a film.", "lab_check": "Against the largest principal values at ten nuclei, of interstitial Zn in ZnSe, H in CaF₂, muonium in MgO and the radicals ZnH, GaO and InO, HSE06's median miss was 5%, with eight within 30%, which passes our bars of 15% and three quarters. r²SCAN's was 5%, and LAK's 6%. But the only Ga and In among them, in GaO and InO, were 46 and 68% too small in HSE06, 30 and 44% in r²SCAN, and 10 and 12% in LAK. We found no measured coupling of a vacancy, or in a film.", "series": "Hyperfine couplings: oxygen vacancies in amorphous In–Zn oxide (In:Zn = 5:1)", "cell": {"name": "cell 3, site 108", "atoms_with_no_defect": "In60 Zn12 O102", "side_Å": 13.24, "film's_density_g/cm³": 6.63}, "charge": "+1", "metals_about_the_vacant_site_in_the_perfect_film": "In3", "atoms_within_4_Å_of_the_defect_or_described_below,_by_their_numbers_in_this_cell,_xyz_in_Å": "the vacant site: 0.00 0.00 0.00; In 58: -1.67 0.80 -0.16; In 10: 1.52 -0.18 -1.28; In 39: 0.71 -0.67 1.91; O 73: -1.92 -1.36 0.22; O 164: 2.55 -0.39 0.74; O 83: 0.46 -2.66 1.13; O 115: -1.65 1.61 1.81; O 91: 1.62 1.92 -1.57; O 148: 1.08 -2.20 -1.70; O 129: 1.20 1.37 2.52; O 166: -2.38 0.07 -2.14; O 143: -1.16 2.61 -1.51; O 72: -1.39 -1.05 2.84; In 7: -0.42 -3.34 -0.89; O 88: 0.54 0.13 -3.46; In 15: 0.18 2.14 -3.09; In 34: -0.11 3.13 2.14; Zn 62: 3.03 1.41 1.78; In 42: -1.23 -1.01 -3.56; In 41: -1.85 -2.90 1.83; In 32: -3.30 -1.70 -1.25; O 171: 3.49 -0.33 -1.88; In 1: 1.58 -3.56 -3.27", "about_this_form": ["In r²SCAN this form's highest filled level lies over the conduction edge or within 0.6 eV of it, so in a larger cell the band may take its electrons."], "electrons": "one more than O²⁻, OH⁻, H⁻ and H₂ need", "energy_over_the_mean_of_the_two_neighbouring_charges'_forms_in_HSE06_in_dft,_which_is_positive_if_this_form_is_never_the_stable_one_eV": 0.6, "spin's_spread": {"r²SCAN": 0.126, "LAK": 0.103, "HSE06": 0.095}, "atom_with_the_most_spin_in_its_sphere": {"r²SCAN": "In 58", "LAK": "In 58", "HSE06": "In 58"}, "nuclei,_which_are_any_H_and_the_atoms_with_the_most_spin_or_contact_density": [{"nucleus": "¹¹⁵In of atom 58", "neighbours": "O at 2.13, 2.19, 2.20, 2.23 and 2.32 Å; nearest metal In at 3.06 Å", "from_the_defect_Å": 1.85, "in_the_perfect_film": "O at 2.03, 2.13, 2.14, 2.24 and 2.25 Å; nearest metal In at 3.12 Å", "moved_from_there_Å": 0.38, "spin_in_s,_p_and_d": {"r²SCAN": "0.043 0.030 0.007", "LAK": "0.046 0.035 0.007", "HSE06": "0.051 0.032 0.008"}, "isotropic_coupling_MHz": {"r²SCAN": 1308, "LAK": 1298, "HSE06": 1432}, "principal_values_MHz": {"r²SCAN": [1270, 1272, 1383], "LAK": [1252, 1254, 1386], "HSE06": [1390, 1391, 1515]}}, {"nucleus": "¹¹⁵In of atom 10", "neighbours": "O at 2.06, 2.10, 2.12, 2.27 and 2.42 Å; nearest metal In at 3.24 Å", "from_the_defect_Å": 2.0, "in_the_perfect_film": "O at 2.06, 2.06, 2.15, 2.20, 2.39 and 2.46 Å; nearest metal In at 3.24 Å", "moved_from_there_Å": 0.08, "spin_in_s,_p_and_d": {"r²SCAN": "0.032 0.022 0.008", "LAK": "0.033 0.025 0.008", "HSE06": "0.037 0.024 0.009"}, "isotropic_coupling_MHz": {"r²SCAN": 945, "LAK": 901, "HSE06": 1024}, "principal_values_MHz": {"r²SCAN": [913, 918, 1003], "LAK": [865, 868, 970], "HSE06": [989, 993, 1089]}}, {"nucleus": "¹⁷O of atom 91", "neighbours_(and_how_many_O_each_metal_has)": "In at 2.10 Å (5 O), In at 2.12 Å (5 O), In at 2.15 Å (6 O)", "from_the_defect_Å": 2.96, "in_the_perfect_film": "In at 2.11 Å (5 O), In at 2.15 Å (6 O), In at 2.20 Å (6 O), In at 2.35 Å (6 O)", "moved_from_there_Å": 0.24, "spin_in_s,_p_and_d": {"r²SCAN": "0.004 0.042 0.000", "LAK": "0.004 0.047 0.000", "HSE06": "0.005 0.041 0.000"}, "isotropic_coupling_MHz": {"r²SCAN": -36.6, "LAK": -38.8, "HSE06": -38.9}, "principal_values_MHz": {"r²SCAN": [-28.3, -28.6, -52.8], "LAK": [-30.2, -30.6, -55.7], "HSE06": [-30.6, -30.8, -55.4]}}, {"nucleus": "¹⁷O of atom 73", "neighbours_(and_how_many_O_each_metal_has)": "In at 2.05 Å (5 O), In at 2.20 Å (5 O), In at 2.23 Å (6 O)", "from_the_defect_Å": 2.36, "in_the_perfect_film": "In at 2.06 Å (5 O), In at 2.21 Å (6 O), In at 2.24 Å (5 O), In at 2.45 Å (5 O)", "moved_from_there_Å": 0.99, "spin_in_s,_p_and_d": {"r²SCAN": "0.006 0.034 0.000", "LAK": "0.006 0.038 0.000", "HSE06": "0.007 0.033 0.000"}, "isotropic_coupling_MHz": {"r²SCAN": -55.4, "LAK": -57.6, "HSE06": -60.8}, "principal_values_MHz": {"r²SCAN": [-48.8, -49.0, -68.5], "LAK": [-50.5, -50.8, -71.4], "HSE06": [-53.7, -53.9, -74.7]}}, {"nucleus": "¹¹⁵In of atom 39", "neighbours": "O at 2.08, 2.16, 2.18, 2.19 and 2.33 Å; nearest metal Zn at 3.12 Å", "from_the_defect_Å": 2.14, "in_the_perfect_film": "O at 2.08, 2.09, 2.22, 2.23, 2.24 and 2.40 Å; nearest metal Zn at 3.05 Å", "moved_from_there_Å": 0.1, "spin_in_s,_p_and_d": {"r²SCAN": "0.018 0.011 0.005", "LAK": "0.017 0.012 0.006", "HSE06": "0.021 0.012 0.005"}, "isotropic_coupling_MHz": {"r²SCAN": 537, "LAK": 459, "HSE06": 595}, "principal_values_MHz": {"r²SCAN": [521, 523, 568], "LAK": [440, 442, 494], "HSE06": [577, 578, 631]}}, {"nucleus": "¹¹⁵In of atom 1", "neighbours": "O at 2.09, 2.14, 2.14, 2.14 and 2.15 Å; nearest metal In at 3.13 Å", "from_the_defect_Å": 5.09, "in_the_perfect_film": "O at 2.08, 2.10, 2.14, 2.15 and 2.16 Å; nearest metal In at 3.10 Å", "moved_from_there_Å": 0.06, "spin_in_s,_p_and_d": {"r²SCAN": "0.005 0.001 0.000", "LAK": "0.004 0.001 0.000", "HSE06": "0.005 0.001 0.000"}, "isotropic_coupling_MHz": {"r²SCAN": 138, "LAK": 114, "HSE06": 126}, "principal_values_MHz": {"r²SCAN": [136, 136, 142], "LAK": [112, 112, 118], "HSE06": [124, 125, 130]}}], "ESR_pattern's_standard_deviation_mT": {"whole": {"r²SCAN": 177.6, "LAK": 170.8, "HSE06": 193.1}, "without_the_nucleus_that_adds_most": {"r²SCAN": 116.2, "LAK": 106.7, "HSE06": 125.2}}, "run_times": ["r²SCAN single point with spin, and hyperfine couplings, in VASP (173 atoms): 2,368 s on 16 vCPUs (Intel Xeon).", "LAK single point with spin, and hyperfine couplings, in VASP (173 atoms): 1,900 s on 16 vCPUs (AMD EPYC).", "HSE06 single point with spin, and hyperfine couplings, in VASP (173 atoms): 2,593 s on 32 vCPUs (Intel Xeon)."]}